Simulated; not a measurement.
{"formula": "Y2CuGa2Ge", "space_group": "P-6m2", "property": "optical response and colour of a metal", "method": {"name": "r²SCAN", "program": "dft", "known_error": "In our tests on 21 metals, its reflectance near 633 nm missed the measured one by 4 percentage points in the median, but by 19 to 28 in copper, TiN and AuAl₂, and in an earlier test by 38 in VN."}, "notes": ["The spectrum is that of independent particles, without local fields or spin–orbit coupling. The free electrons' damping isn't calculated, but taken as 0.1 eV. The transitions between bands are smeared by 0.1 eV, and their lifetimes, which would smooth peaks and dips, are left out.", "A reflectance is a flat surface's at normal incidence, and the colour is that of its mirror reflection in daylight. They and ε are means over polarisations. The film is free-standing and has that mean ε, and the sunlight is AM1.5G. The sphere is far smaller than the wavelength, and a value for a range is a mean over photon energy. The dip is the lowest clear local minimum from 390 to 750 nm, and its place is only rough.", "The lowest plasmon is taken as the first energy at which ε₁ rises through zero with an ε₂ under 2, or under 5 if that zero is sharp. The strongest peak of energy loss can lie far higher. Over 8 eV ε₁ often grazes zero, so the plasmon can be many eV wide, and another zero could have counted. Its energy hasn't been tested against measurement."], "values": {"unscreened_plasma_energy_of_free_electrons_eV": 3.72, "least_unscreened_plasma_energy_over_polarisations_eV": 2.26, "polarisation_of_plasmon_and_onset": "across c", "lowest_plasmon_eV": 14.4, "interband_onset_eV": null, "reflectance_percent": {"450 nm": 38, "550 nm": 44, "633 nm": 47, "650 nm": 48}, "permittivity_at_633_nm": {"ε1": 0.25, "ε2": 14}, "dip_in_reflectance": {"wavelength_nm": 390, "reflectance_percent": 37}, "interband_ε2": {"0.5 eV": 28, "0.75 eV": 28, "1 eV": 27, "1.25 eV": 20, "1.5 eV": 17, "2 eV": 13, "3 eV": 10, "5 eV": 10}, "colour_CIELAB": {"L*": 72, "a*": 3, "b*": 7, "C*": 7}, "sunlight_absorbed_by_an_opaque_piece_percent": 50, "daylight_through_a_10_nm_film_percent": 36, "width_of_hyperbolic_range_eV": 0.0, "absorption_of_a_small_sphere_in_water_um2_per_um3": {"400 to 700 nm": 17, "700 to 1350 nm": 7.3}, "mean_interband_ε2_from_800_to_2500_nm": 24}, "structure": {"cell": {"a": 4.14, "c": 8.149}, "sites": [["Y", "2g", 0, 0, 0.2381], ["Cu", "1c", "1/3", "2/3", 0], ["Ga", "1d", "1/3", "2/3", 0.5], ["Ga", "1f", "2/3", "1/3", 0.5], ["Ge", "1e", "2/3", "1/3", 0]], "relaxed_in": "r²SCAN", "starting_structure": "a calculated one, made by putting other elements into a structure from the Materials Project or the Crystallography Open Database and relaxing it with the learned potential PET-OMat"}, "ground_state": {"method": "r²SCAN", "program": "dft", "energy_above_hull_meV_per_atom": 24, "magnetic_order": "none"}, "notes_on_the_results": {"notes": ["The free electrons' plasma energy is 3.72 eV (4.3 across c and 2.3 along c). The plasmon is given for light polarised across c, where the crystal conducts best. That polarisation's ε₁ first rises through zero at 0.77 eV, but with an ε₂ of 22 that is too damped to count as a plasmon. The lowest zero that is sharp, or has little loss, is the plasmon at 14.40 eV.", "Up to 8 eV, the mean ε₂ of the transitions between bands has local peaks of 33 at 0.9 eV and 15 at 3.9 eV. For light polarised across c, the ε₂ of the transitions between bands is already over 1 at 0.3 eV, the lowest energy that is looked at, so no onset is given. A clear window, in which it stays under 1 just above the plasmon, is looked for only where the plasmon lies under 5 eV.", "At 633 nm, by axis, ε is −2.9 + 17i across c and 6.5 + 8.4i along c. Depending on the polarisation, it reflects 54% across c and 33% along c, a contrast of 21 points.", "The absorption of a small sphere of it in water has no strong, clear peak between 0.5 and 5 eV, but rises to 51 μm² per μm³ by 5 eV. The sphere's plasmon needs ε₁ near −3.5 and a small ε₂.", "From 0.86 eV to 1.45 eV, ε₁ is negative for one polarisation and positive for another, and that is the widest of several such stretches. But to count as hyperbolic it has to be larger in size than ε₂ in both, and no such range is 0.05 eV wide. Within that stretch it comes nearest at 1.32 eV, where ε is 3.9 + 23i across c and −6.0 + 15i along c.", "The remaining notes are on the crystal's structure and ground state.", "The crystal's relaxation began in space group P3m1 with 6 atoms in the primitive cell, and ended within 0.03 Å of the higher symmetry of space group P-6m2."]}, "run_times": {"this_property": ["r²SCAN single point with independent-particle optics (6 atoms, 576 k-points, 88 bands, k·p interpolation between the k-points): 77 s on 4 vCPUs (AMD EPYC)."]}}